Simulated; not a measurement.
{"formula": "ZrNiB4", "space_group": "Cmmm", "property": "electric field gradients and quadrupole couplings", "method": {"name": "r²SCAN", "program": "our DFT code", "known_error": "In our tests on 74 crystals, 83 quadrupole couplings of various elements lay typically 10% from the measured ones, and within 25% four times in five, though small ones can be far off."}, "notes": ["The gradients are for atoms at rest. Vzz is the tensor's principal value of largest size. A coupling is the size of eQVzz/h, for the isotope's tabulated quadrupole moment Q (Stone, IAEA, INDC(NDS)-0833, 2021). A site's number counts its element's sites in the structure's order.", "The gradient at Ni is less sure than the known error says. In our repeats of gradients over 0.3 × 10²¹ V/m² that passed our other checks, our DFT code's and VASP's sizes differed by over a quarter at 17 of 48 sites of Ni and 12 of 44 of Ir, against 4% of all others."], "caution": "Some of these results are doubtful; see the notes after them.", "structure": {"cell": {"a": 7.129, "b": 9.119, "c": 3.272}, "sites": [["Zr", "4i", 0, 0.1966, 0], ["Ni", "4g", 0.3227, 0, 0], ["B", "4h", 0.1213, 0, 0.5], ["B", "4j", 0, 0.4057, 0.5], ["B", "8q", 0.2241, 0.3415, 0.5]], "relaxed_in": "r²SCAN", "starting_structure": "a calculated one, made by putting other elements into a structure from the Materials Project or the Crystallography Open Database and relaxing it with the learned potential PET-OMat"}, "values": {"sites": {"Zr": {"Vzz_1e21_V_per_m2": -0.49, "asymmetry": 0.63, "isotope": "91Zr", "quadrupole_coupling_size_MHz": 2.07, "highest_NQR_line_MHz": 0.583}, "Ni": {"Vzz_1e21_V_per_m2": 3.33, "asymmetry": 0.13, "isotope": "61Ni", "quadrupole_coupling_size_MHz": 13.0, "highest_NQR_line_MHz": 6.54}, "B1": {"Vzz_1e21_V_per_m2": 0.73, "asymmetry": 0.37, "Vzz_axis": "along c", "isotope": "11B", "quadrupole_coupling_size_MHz": 0.719, "highest_NQR_line_MHz": 0.368}, "B2": {"Vzz_1e21_V_per_m2": 1.38, "asymmetry": 0.23, "Vzz_axis": "along c", "isotope": "11B", "quadrupole_coupling_size_MHz": 1.36, "highest_NQR_line_MHz": 0.684}, "B3": {"Vzz_1e21_V_per_m2": 1.0, "asymmetry": 0.67, "Vzz_axis": "along c", "isotope": "11B", "quadrupole_coupling_size_MHz": 0.984, "highest_NQR_line_MHz": 0.527}}}, "ground_state": {"method": "r²SCAN", "program": "our DFT code", "energy_above_hull_meV_per_atom": 9, "magnetic_order": "none"}, "notes_on_the_results": {"notes": ["By Löwdin's projections, B1's p orbital along the axis of Vzz holds 0.89 electrons, and the two across it 0.88 each on average; B2's p orbital along the axis of Vzz holds 0.87 electrons, and the two across it 0.91 each on average; B3's p orbital along the axis of Vzz holds 0.87 electrons, and the two across it 0.90 each on average. These counts move charge from anions to cations, so they compare only between sites with like neighbours, and to about 0.03 electron. In our tests an imbalance of under 0.2 electron followed the gradient poorly.", "At Zr and Ni, a coarser mesh of k-points may change the gradient by up to a quarter, or by 0.04 × 10²¹ V/m² where it is small."]}, "run_times": {"this_property": ["Our DFT code, r²SCAN single point with electric field gradients (12 atoms, 1,782 k-points): 12 s on 16 vCPUs (AMD EPYC).", "Our DFT code, r²SCAN single point with electric field gradients (12 atoms, 784 k-points): 16 s on 4 vCPUs (AMD EPYC).", "Our DFT code, r²SCAN single point (12 atoms, 784 k-points): 30 s on 4 vCPUs (AMD EPYC).", "Together these used 6.3 vCPU-minutes."]}}